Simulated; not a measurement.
{"formula": "Ca4MgS5", "space_group": "Immm", "property": "surface energy and band edges", "of": {"face": "(1 0 5)", "termination": "Ca4MgS5, with Ca4MgS5 at 2.80 Å beneath it as cut"}, "method": {"name": "r²SCAN on a slab, with HSE06 for the band edges that are marked so", "program": "dft", "known_error": "In our tests on ten faces, ionisation energies were on average 0.4 eV off in HSE06 and 0.8 in r²SCAN, and up to 1.1 and 1.7 too low (MgO), and seven faces' affinities 0.3 and 0.4 eV off on average, and up to 0.9 and 1.2; the surface energy is untested."}, "notes": ["The cut breaks 10.2 Ca–S (2.77 to 2.87 Å) and 2.5 Mg–S (2.68 Å) bonds per nm², for the two new faces together.", "The slab is bare and stoichiometric. A learned potential (PET-OMat) chose its cut and starting positions, from which r²SCAN relaxed it, with its middle held. A reconstruction may have been missed.", "The remaining notes are on the crystal's structure and ground state.", "The gap in r²SCAN is typically 20 to 30% too narrow, by our tests."], "structure": {"cell": {"a": 3.95, "b": 5.636, "c": 19.79}, "sites": [["Ca", "4i", 0, 0, 0.1969], ["Ca", "4i", 0, 0, 0.4019], ["Mg", "2a", 0, 0, 0], ["S", "2d", 0.5, 0, 0.5], ["S", "4j", 0.5, 0, 0.0919], ["S", "4j", 0.5, 0, 0.2992]], "relaxed_in": "r²SCAN", "starting_structure": "a calculated one from the Alexandria database", "slab": {"atoms": 60, "thickness_A": 16.8, "surface_cell": {"a": 5.64, "b": 14.26, "gamma": 101.4}}}, "values": {"surface_energy_J_per_m2": 0.5, "ionisation_energy_eV": 5.08, "electron_affinity_eV": 2.16, "ionisation_energy_hse06_eV": 5.42, "electron_affinity_hse06_eV": 1.9, "gap_at_face_eV": 2.92, "tensile_surface_stress_averaged_over_directions_N_per_m": 1.2, "outer_atoms_move_out_from_slab_middle_A": {"S": {"least": -0.03, "greatest": 0.09}, "Ca": -0.03, "Mg": -0.27}}, "ground_state": {"method": "r²SCAN", "program": "dft", "energy_above_hull_meV_per_atom": 28, "magnetic_order": "none"}, "run_times": {"this_property": ["The learned potential PET-OMat, first guess at the structure, which DFT may not use (10 atoms): 10 s on 4 vCPUs (AMD EPYC).", "The learned potential PET-OMat, screening and relaxations of candidate slabs, 3 runs (at most 128 atoms): from 35 s (1 face) to 5.1 min (14 faces) on 16 vCPUs, summing to 6.9 min.", "r²SCAN relaxation in a fixed cell, 6 runs (cell with vacuum): from 17 s (40 atoms, 9 k-points, 4 steps) to 55 s (60 atoms, 9 k-points, 4 steps) on 16 vCPUs, summing to 3.1 min.", "r²SCAN single point, 7 runs (cell with vacuum): from 16 s (60 atoms, 6 k-points) to 42 s (60 atoms, 8 k-points) on 16 vCPUs, summing to 3.0 min.", "r²SCAN single point, 5 runs: from 23 s (10 atoms, 108 k-points) to 34 s (40 atoms, 4 k-points, cell with vacuum) on 4 vCPUs (Intel Xeon), summing to 2.3 min.", "r²SCAN single point with band energies, 3 runs (cell with vacuum): from 44 s (60 atoms, 12 k-points, bands at 15 k-points) to 82 s (80 atoms, 6 k-points, bands at 17 k-points) on 16 vCPUs (AMD EPYC), summing to 3.1 min.", "r²SCAN single point with band energies (10 atoms, 48 k-points, bands at 1 k-point): 10 s on 4 vCPUs (Intel Xeon).", "HSE06 single point with band energies (10 atoms, 48 k-points, bands at 2 k-points): 25 s on 16 vCPUs (AMD EPYC).", "HSE06 single point, 3 runs (cell with vacuum): from 39 s (40 atoms, 3 k-points) to 86 s (60 atoms, 4 k-points) on 16 vCPUs (AMD EPYC), summing to 2.8 min.", "Together these used 5.3 vCPU-hours.", "These runs were for 3 cuts of its faces together."]}}